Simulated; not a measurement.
{"material": "amorphous Nb₇₁Te₂₉ oxide", "family": "optical oxide films and glasses", "design": {"base": "Nb", "second": "Te", "second_percent": 29, "third": null, "third_percent": 0, "fourth": null, "fourth_percent": 0}, "nominal_atomic_percent": {"Nb": 21.16, "O": 70.19, "Te": 8.64}, "method": "One cell of this glass, which learned potentials quenched from the melt and DFT then relaxed. One cell's values scatter about the glass's. Springs kept the hot anions from pairing. So fast a quench leaves more disorder than a real glass has, and the composition may really crystallise or unmix. VASP then calculated the cells in r²SCAN+rVV10 at one k-point, without spin. A learned potential proposes how the ions follow a strain or a field, and directions in which it slides are pinned. That can leave one cell's modulus a fifth too high. The moduli are Voigt's averages, an upper bound. Neighbours are counted within 1.32 times the cation's usual distance to its three nearest anions, and their means are over the cations. The mean bond length averages each kind of bond's median. The formation energy is from the elements' crystals and molecules, with no correction. The electrons' responses are plain r²SCAN's. The spectrum is of independent electrons on a finer mesh, with the empty bands raised by HSE06's shift. Tauc's line is fitted where α is 30,000 to 200,000 per cm, and no gap is given where it ends well below the cells' lowest transitions. The index is at 633 nm, from ε∞ in a finite field, with that spectrum's dispersion.", "check_against_measurements": {"summary": "Against measurements on dense films and bulk glasses of oxides and oxynitrides, this method's mean error, and its root-mean-square error in a change, were: density 1% low and 5% (45 cases); Young's modulus 18% low and 21% (29 cases); index 1% high and 3% (34 cases); dielectric constant κ 3% low and 37% (76 cases); Tauc gap 13% low and 23% (31 cases, and 1 with no value). Over amorphous materials of all sorts, they were 1% high and 2% for 50 bond lengths, and 1% high and 13% for 53 coordination numbers. No formation energy or thermal conductivity was compared.", "properties": {"density": {"bar": "met", "least_change_taken_as_resolved": "12%"}, "Young's modulus": {"bar": "missed, with an error in a change of 21% (23% among films), against a bar of 11% and 64% for predicting no change", "least_change_taken_as_resolved": "26%"}, "refractive index": {"bar": "missed, with an error in a change of 4.1% among films, against a bar of 3.5% and 19% for predicting no change", "least_change_taken_as_resolved": "7%"}, "dielectric constant κ": {"bar": "missed, with an error in a change of 37% (45% among films), against a bar of 15% and 90% for predicting no change", "least_change_taken_as_resolved": "57%"}, "Tauc gap": {"bar": "missed, with an error in a change of 23%, against a bar of 9% and 39% for predicting no change", "least_change_taken_as_resolved": "26%"}, "mean bond length": {"bar": "missed, with an error in a change of 2.7% among films, against a bar of 2% and 22% for predicting no change", "least_change_taken_as_resolved": "4%"}, "mean coordination number": {"bar": "missed, with an error in a change of 13% (15% among films), against a bar of 10% and 69% for predicting no change", "least_change_taken_as_resolved": "17%"}}}, "atoms_in_the_cell": {"Nb": 22, "O": 73, "Te": 9}, "density_g_per_cm3": 4.638, "youngs_modulus_gpa": 67.739, "mean_coordination": 5.097, "mean_bond_length_angstrom": 1.952, "formation_energy_ev_per_atom": -2.39, "static_dielectric_constant": 23.198, "refractive_index": 2.178, "tauc_gap_ev": 3.925, "bulk_modulus_gpa": 44.505, "shear_modulus_gpa": 27.176, "electronic_dielectric_constant": 4.485, "hse06_gap_between_levels_at_gamma_ev": 3.785, "failures": [], "structure_from_the_learned_potential": {"cubic_cell_side_angstrom": 11.555, "positions_angstrom": {"Nb": [[9.159, 4.644, 9.354], [7.606, 9.75, 0.701], [1.777, 3.669, 0.82], [2.882, 9.907, 0.961], [2.446, 4.852, 5.327], [0.521, 6.773, 7.795], [4.82, 10.087, 9.562], [11.159, 8.299, 0.846], [6.454, 6.427, 0.204], [9.821, 9.545, 7.038], [1.764, 10.232, 7.347], [10.206, 10.262, 10.415], [0.561, 0.314, 1.637], [9.248, 2.452, 0.957], [5.327, 5.656, 5.713], [5.639, 4.617, 9.23], [4.087, 1.87, 1.75], [6.466, 1.24, 10.371], [0.733, 9.572, 4.046], [6.024, 2.543, 4.885], [10.279, 5.465, 0.583], [9.542, 1.151, 8.306]], "O": [[2.038, 1.791, 1.796], [9.862, 3.605, 10.9], [11.048, 1.786, 7.116], [11.132, 10.492, 0.888], [5.024, 4.8, 7.524], [4.509, 6.615, 4.069], [6.871, 8.324, 11.284], [1.916, 11.252, 0.202], [4.99, 1.729, 3.376], [6.502, 4.712, 11.04], [1.765, 3.025, 10.784], [6.31, 9.084, 4.258], [0.088, 9.126, 10.467], [3.28, 9.877, 8.582], [1.581, 8.275, 7.434], [7.477, 1.511, 4.954], [10.508, 7.845, 7.608], [9.059, 3.01, 8.312], [4.13, 8.974, 2.481], [9.455, 8.77, 0.072], [1.882, 10.351, 5.519], [3.629, 3.669, 1.603], [10.495, 0.57, 9.791], [11.473, 6.681, 11.349], [1.385, 3.286, 5.852], [9.221, 11.466, 6.943], [3.979, 11.373, 1.836], [8.932, 1.482, 2.607], [10.375, 2.892, 4.552], [10.837, 9.54, 5.371], [5.045, 1.735, 0.184], [6.555, 4.055, 5.829], [10.993, 1.655, 0.937], [2.515, 0.548, 7.478], [0.757, 5.797, 6.264], [1.602, 6.039, 9.189], [8.725, 11.091, 0.041], [8.062, 8.727, 2.19], [10.573, 5.406, 8.545], [0.058, 10.5, 7.87], [8.551, 10.648, 3.901], [5.83, 2.731, 9.242], [4.052, 9.328, 11.112], [4.13, 4.02, 5.026], [8.228, 8.972, 6.323], [4.957, 1.556, 6.328], [6.041, 9.208, 8.506], [7.773, 0.86, 9.086], [1.958, 8.094, 4.084], [3.356, 6.115, 6.274], [8.835, 5.924, 10.848], [2.188, 5.575, 0.433], [6.904, 6.223, 4.632], [7.138, 6.094, 1.943], [1.733, 10.525, 2.69], [1.664, 8.464, 0.997], [5.945, 7.131, 6.835], [4.707, 6.615, 0.539], [11.204, 8.753, 2.761], [6.169, 10.948, 10.809], [6.661, 3.681, 3.263], [4.823, 0.461, 9.016], [7.52, 5.258, 8.516], [3.905, 4.88, 10.011], [0.055, 4.295, 1.357], [11.254, 0.099, 3.423], [2.017, 5.433, 3.608], [10.037, 6.776, 1.828], [6.425, 10.703, 1.935], [9.188, 9.733, 8.958], [7.691, 2.031, 0.028], [5.76, 6.752, 9.571], [8.958, 4.127, 1.687]], "Te": [[5.15, 10.413, 3.296], [9.517, 0.79, 4.295], [3.094, 7.011, 2.929], [7.008, 7.514, 8.326], [8.184, 8.796, 4.136], [11.049, 3.433, 6.208], [3.888, 1.743, 7.858], [2.965, 6.439, 10.538], [7.878, 5.099, 3.398]]}}, "structure_relaxed_by_dft": {"cubic_cell_side_angstrom": 11.601, "positions_angstrom": {"Nb": [[9.202, 4.659, 9.428], [7.777, 9.849, 0.645], [1.749, 3.641, 0.821], [2.901, 9.92, 0.918], [2.414, 4.844, 5.384], [0.513, 6.814, 7.891], [4.868, 10.132, 9.56], [11.199, 8.306, 0.813], [6.477, 6.449, 0.258], [9.805, 9.584, 6.995], [1.759, 10.241, 7.384], [10.385, 10.249, 10.319], [0.588, 0.255, 1.615], [9.284, 2.457, 0.994], [5.297, 5.727, 5.803], [5.659, 4.637, 9.315], [4.103, 1.84, 1.743], [6.518, 1.246, 10.413], [0.67, 9.733, 4.001], [5.963, 2.64, 4.91], [10.284, 5.47, 0.645], [9.631, 1.132, 8.342]], "O": [[2.029, 1.741, 1.761], [9.88, 3.61, 10.999], [11.125, 1.78, 7.142], [11.229, 10.461, 0.781], [5.041, 4.823, 7.599], [4.478, 6.67, 4.176], [7.003, 8.315, 11.472], [1.967, 11.277, 0.134], [4.988, 1.787, 3.401], [6.516, 4.722, 11.127], [1.709, 3.032, 10.816], [6.359, 8.859, 3.862], [0.157, 9.045, 10.381], [3.35, 9.903, 8.557], [1.599, 8.309, 7.493], [7.545, 1.643, 5.014], [10.58, 7.922, 7.559], [9.227, 3.022, 8.382], [4.172, 8.997, 2.401], [9.562, 8.775, 11.506], [1.758, 10.381, 5.551], [3.606, 3.629, 1.584], [10.626, 0.569, 9.796], [11.521, 6.647, 11.446], [1.255, 3.288, 5.703], [9.257, 11.547, 6.915], [4.033, 11.414, 1.835], [8.854, 1.454, 2.632], [10.114, 2.899, 4.735], [10.716, 9.645, 5.269], [5.098, 1.709, 0.191], [6.52, 4.095, 5.883], [11.003, 1.613, 1.01], [2.568, 0.517, 7.469], [0.798, 5.77, 6.415], [1.602, 6.111, 9.291], [8.854, 11.126, 11.473], [8.63, 9.26, 2.214], [10.585, 5.521, 8.649], [0.049, 10.505, 7.936], [8.073, 10.825, 4.266], [5.834, 2.754, 9.319], [4.133, 9.396, 11.112], [4.125, 4.01, 5.081], [8.215, 8.918, 6.366], [4.991, 1.574, 6.37], [6.138, 9.224, 8.563], [7.848, 0.945, 9.118], [2.034, 8.239, 4.126], [3.346, 6.109, 6.343], [8.86, 5.918, 10.933], [2.191, 5.552, 0.447], [6.898, 6.239, 4.707], [7.184, 6.177, 2.019], [1.823, 10.505, 2.598], [1.699, 8.475, 0.875], [5.949, 7.159, 6.934], [4.737, 6.644, 0.577], [11.406, 8.679, 2.721], [6.276, 10.984, 10.777], [6.633, 3.756, 3.323], [4.867, 0.471, 9.04], [7.549, 5.205, 8.603], [3.913, 4.943, 10.062], [0.033, 4.292, 1.385], [11.401, 11.508, 3.351], [1.997, 5.515, 3.709], [9.998, 6.846, 1.813], [6.462, 10.681, 1.81], [9.23, 9.803, 8.928], [7.739, 2.004, 0.051], [5.856, 6.786, 9.661], [8.998, 4.125, 1.77]], "Te": [[5.228, 10.389, 3.199], [9.237, 0.869, 4.406], [3.07, 7.094, 3.026], [7.068, 7.544, 8.383], [8.228, 8.939, 4.088], [11.027, 3.438, 6.279], [3.901, 1.726, 7.89], [2.961, 6.471, 10.64], [7.872, 5.162, 3.476]]}}, "run_times": ["melt and quench on the learned potential PET-MAD-S 1.6 (with VASP's single points, to correct its pressure), 6 runs (104 atoms): 7,315 to 8,002 s each on 4 vCPUs (AMD EPYC).", "r²SCAN+rVV10 relaxation in VASP, 6 runs (104 atoms): 481 to 1,300 s each on 16 vCPUs (AMD EPYC, Intel Xeon).", "r²SCAN response to a field in VASP, 4 runs (104 atoms): 2,288 to 5,739 s each on 16 vCPUs (AMD EPYC, Intel Xeon).", "r²SCAN+rVV10 force constants in VASP, 4 runs (104 atoms): 452 to 1,067 s each on 16 vCPUs (AMD EPYC, Intel Xeon).", "r²SCAN+rVV10 elastic constants in VASP, 6 runs (104 atoms): 799 to 2,028 s each on 16 vCPUs (AMD EPYC, Intel Xeon).", "HSE06 levels in VASP, 4 runs (104 atoms): 188 to 411 s each on 16 vCPUs (AMD EPYC, Intel Xeon).", "r²SCAN optical spectrum in VASP, 4 runs (104 atoms): 678 to 1,278 s each on 16 vCPUs (AMD EPYC).", "r²SCAN response to a field in VASP (again, by damped steps, as the Born charges had missed their sum rule) (104 atoms): 5,097 s on 16 vCPUs (AMD EPYC)."]}